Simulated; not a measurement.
{"formula": "CaGeVO5", "space_group": "C2/c", "property": "relaxed structure and formation energy", "method": {"name": "r²SCAN+U (U = 1 eV on V)", "program": "dft", "known_error": "On oxides and halides with a U in our tests, it missed measured formation enthalpies by 0.03 eV per atom and volumes by 1% on average. Its competing phases and elements may have used any of our builds. Put on one zero, their energies agreed within 0.13 meV per atom in nine of ten, but about one magnetic run in fifty ended in another state."}, "notes": ["A learned potential took the relaxation's first steps, and DFT finished it. No distortion of lower symmetry was looked for, except any that an order of spins or orbitals brings, so the crystal may be unstable against one.", "The hull is built from a list of measured and predicted phases of these elements, in the same method. Most of those were relaxed by a learned potential and then loosely by DFT, which in a few left the potential's cell as it was.", "The energies of the metals with a U, and of O₂, F₂ and Cl₂, each have a shift that is fitted to measured formation enthalpies.", "A label such as O1 counts that element's sites, in the structure's order.", "Our list of phases has no other structure of this formula, so none was compared.", "Its gap is called direct or indirect in the zone of the magnetic cell, which is twice as large as the crystal's primitive cell and folds its bands.", "In our tests on six oxides and oxyhalides of Ti or V with one d electron, the gap in r²SCAN with a U was 0.1 to 0.7 eV too narrow in three, but about 0.8 too wide in the three whose measured gaps are only 0.1 to 0.2 eV.", "r²SCAN+U can choose the wrong magnetic order, or give one to a crystal that really has none.", "A U can give moments to a compound with one d electron that really has none, as it does the metal SrVO₃, and VO₂, whose ions really pair."], "caution": "Some of these results are doubtful; see the notes after them.", "structure": {"cell": {"a": 6.646, "b": 8.853, "c": 7.005, "beta": 113.39}, "sites": [["Ca", "4e", 0, 0.3284, 0.25], ["Ge", "4e", 0, 0.6831, 0.25], ["V", "4a", 0, 0, 0], ["O", "4e", 0, 0.0596, 0.25], ["O", "8f", 0.1081, 0.2069, 0.6053], ["O", "8f", 0.1898, 0.4426, 0.9208]], "relaxed_in": "r²SCAN+U (U = 1 eV on V)", "before_relaxation": {"source": "a calculated one from the Alexandria database", "space_group": "C2/c", "cell": {"a": 6.76, "b": 8.959, "c": 7.136, "beta": 113.77}, "sites": [["Ca", "4e", 0, 0.3273, 0.25], ["Ge", "4e", 0, 0.6823, 0.25], ["V", "4a", 0, 0, 0], ["O", "4e", 0, 0.0606, 0.25], ["O", "8f", 0.1066, 0.2082, 0.605], ["O", "8f", 0.1893, 0.4448, 0.9175]]}}, "values": {"formation_energy_eV_per_atom": -2.593, "energy_above_hull_meV_per_atom": 13, "band_gap_eV": 0.89, "gap_is_direct": true, "least_direct_gap_eV": 0.89, "density_g_per_cm3": 4.28, "volume_Å3_per_atom": 11.82, "magnetic_order": "antiferromagnetic", "kind_of_order_is_decided_in_this_method": true, "net_moment_μB_per_formula_unit": 0.0, "dimensions_of_bonding": 3, "is_polar": false, "nearest_neighbours_Å": {"Ge–O": 1.75, "V–O": 1.83, "Ca–O": 2.38}, "neighbours": {"Ca": "9 O (7 at 2.38 to 2.54 and 2 at 3.20 Å) and 1 Ge at 3.14 Å [2 more O at 3.66 Å]", "Ge": "4 O at 1.75 Å [GeO₄ tetrahedron, angles 101 to 114°]", "V": "6 O (2 at 1.83, 2 at 1.98 and 2 at 2.00 Å) [VO₆ octahedron, angles 87 to 93°]", "O1": "2 V at 1.83 Å (146° apart) and 1 Ca at 2.38 Å", "O2": "1 Ge at 1.75 Å, 1 V at 2.00 Å (Ge–O–V 124°) and 2 Ca at 2.41 and 2.54 Å", "O3": "1 Ge at 1.75 Å, 1 V at 1.98 Å (Ge–O–V 138°) and 2 Ca at 2.44 and 3.20 Å"}, "shortest_distances_of_other_pairs_Å": {"Ge–V": 3.31, "Ca–V": 3.39, "V–V": 3.5, "Ge–Ge": 3.93, "Ca–Ca": 4.0}, "lowest_mixture_of_other_formulas": [{"formula": "Ca3Ge3V2O12", "space_group": "Ia-3d", "share_of_atoms": 0.417, "formation_energy_eV_per_atom": -2.657, "structure_is_from": "the Materials Project"}, {"formula": "Ca2V2O7", "space_group": "P-1", "share_of_atoms": 0.229, "formation_energy_eV_per_atom": -2.925, "structure_is_from": "the Materials Project"}, {"formula": "GeO2", "space_group": "P4_2/mnm", "share_of_atoms": 0.188, "formation_energy_eV_per_atom": -1.917, "structure_is_from": "the Materials Project"}, {"formula": "CaV2O5", "space_group": "Pmmn", "share_of_atoms": 0.167, "formation_energy_eV_per_atom": -2.814, "structure_is_from": "the Materials Project"}], "energy_above_that_mixture_meV_per_atom": 13}, "notes_on_the_results": {"notes": ["In a separate calculation of its elastic constants at 0 K, a strain lowered the structure's energy, so it came out mechanically unstable. These values are for it undistorted.", "Through its 9 O, Ca shares edges with 4 Ca, 3 Ge and 4 V, and corners with 2 Ge and 2 V. Through its 4 O, Ge shares edges with 3 Ca, and corners with 2 Ca and 4 V. Through its 6 O, V shares edges with 4 Ca, and corners with 2 Ca, 4 Ge and 2 V (V–O–V 146°).", "The formation energy is relative to fcc Ca, diamond Ge, V's fitted energy and O₂'s fitted energy.", "Occupations of the d shells' natural orbitals, out of 1 for each spin, with U = 1 eV on V: V, majority 0.98, 0.36, 0.28, 0.25, 0.21 and minority 0.31, 0.27, 0.18, 0.17, 0.10.", "The electrons with a U may settle in several states, and this is the lowest that a search found in this cell."]}, "run_times": {"relaxation_and_ground_state": ["The learned potential PET-OMat, first guess at the structure, which DFT may not use (16 atoms): 14 s on 4 vCPUs (Intel Xeon).", "r²SCAN+U single point, 6 runs: from 12 s (16 atoms, 84 k-points, light settings) to 26 s (32 atoms, 16 k-points, spin-polarised, light settings) on 4 vCPUs (AMD EPYC), summing to 1.9 min.", "r²SCAN+U single point, 16 runs (spin-polarised): from 9 s (16 atoms, 96 k-points, light settings) to 32 s (32 atoms, 120 k-points) on 16 vCPUs (AMD EPYC), summing to 4.7 min.", "r²SCAN+U search for the lowest filling of the orbitals, 2 runs (spin-polarised, light settings): 31 s (32 atoms, 8 k-points) and 51 s (16 atoms, 18 k-points) on 4 vCPUs (AMD EPYC).", "r²SCAN+U relaxation (16 atoms, 96 k-points, spin-polarised, 7 steps): 24 s on 16 vCPUs (AMD EPYC).", "r²SCAN+U single point with band energies, 2 runs (32 atoms, 120 k-points, spin-polarised): 50 s (bands at 32 k-points) and 83 s (bands at 136 k-points) on 16 vCPUs (AMD EPYC).", "Together these used 2.2 vCPU-hours."]}}